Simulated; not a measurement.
{"formula": "BaCr2O7", "space_group": "C2/c", "property": "surface energy and band edges", "of": {"face": "(1 1 -1)", "termination": "O, with O (out of CrO4) at 0.26 Å, 2 O at 0.99 Å, CrO3 (out of CrO4) at 1.27 Å and Cr at 1.86 Å beneath it as cut"}, "method": {"name": "r²SCAN on a slab", "program": "dft"}, "notes": ["The cut isn't flat, but goes round some atoms.", "The cut breaks 9.3 Ba–O (2.71 to 2.83 Å) bonds per nm², for the two new faces together.", "The slab is bare and stoichiometric. A learned potential (PET-OMat) chose its cut and starting positions, from which r²SCAN relaxed it.", "The remaining notes are on the crystal's structure and ground state.", "In a chromate or an alkali metal's vanadate, the gap in r²SCAN can be too wide, as four were by 15 to 23% in our tests."], "caution": "Some of these results are doubtful; see the notes after them.", "values": {"surface_energy_J_per_m2": null, "ionisation_energy_eV": null, "electron_affinity_eV": null}, "structure": {"cell": {"a": 16.26, "b": 16.597, "c": 9.522, "beta": 92.77}, "sites": [["Ba", "4e", 0, 0.0378, 0.25], ["Ba", "4e", 0, 0.4572, 0.25], ["Ba", "8f", 0.2055, 0.2557, 0.2148], ["Cr", "8f", 0.0635, 0.1908, 0.9395], ["Cr", "8f", 0.082, 0.3264, 0.5402], ["Cr", "8f", 0.1712, 0.0796, 0.5009], ["Cr", "8f", 0.1935, 0.4416, 0.9935], ["O", "8f", 0.0257, 0.2465, 0.6073], ["O", "8f", 0.0414, 0.4119, 0.5783], ["O", "8f", 0.0607, 0.1692, 0.1049], ["O", "8f", 0.0653, 0.1107, 0.8476], ["O", "8f", 0.0806, 0.3199, 0.37], ["O", "8f", 0.0961, 0.0227, 0.545], ["O", "8f", 0.1366, 0.1375, 0.3748], ["O", "8f", 0.1372, 0.4021, 0.1121], ["O", "8f", 0.1382, 0.4768, 0.8647], ["O", "8f", 0.1447, 0.245, 0.9197], ["O", "8f", 0.1742, 0.3179, 0.6052], ["O", "8f", 0.2087, 0.1291, 0.633], ["O", "8f", 0.2439, 0.1249, 0.0603], ["O", "8f", 0.2473, 0.0195, 0.4298]], "relaxed_in": "r²SCAN", "starting_structure": "a measured one from the Crystallography Open Database", "slab": {"atoms": 160, "thickness_A": 15.0, "surface_cell": {"a": 11.62, "b": 14.77, "gamma": 92.2}}}, "ground_state": {"method": "r²SCAN", "program": "dft", "energy_above_hull_meV_per_atom": 0, "magnetic_order": "none"}, "notes_on_the_results": {"notes": ["More than 3.5 Å below the face, neighbouring atoms move 0.6 Å against each other as the slab relaxes, so it may no longer be a piece of this crystal. So its figures are unreliable, and none is given as a value."], "on_the_method": {"known_error": "None applies, since it gives no value."}}, "run_times": {"this_property": ["The learned potential PET-OMat, first guess at the structure, which DFT may not use (80 atoms): 13 s on 4 vCPUs (Intel Xeon).", "The learned potential PET-OMat, screening and relaxations of candidate slabs, 6 runs: from 8 s (at most 128 atoms) to 18 min (at most 200 atoms, 9 faces) on 16 vCPUs, summing to 36 min.", "r²SCAN relaxation in a fixed cell, 4 runs (cell with vacuum): from 81 s (160 atoms, 2 k-points, 7 steps) to 7.9 min (160 atoms, 4 k-points, 12 steps) on 16 vCPUs, summing to 15 min.", "r²SCAN single point, 9 runs: from 17 s (80 atoms, 12 k-points) to 7.0 min (240 atoms, 6 k-points, cell with vacuum) on 16 vCPUs (Intel Xeon), summing to 20 min.", "r²SCAN single point with band energies, 2 runs: 8 s (80 atoms, 8 k-points, bands at 1 k-point) and 14 min (240 atoms, 6 k-points, bands at 14 k-points, cell with vacuum) on 16 vCPUs.", "HSE06 single point with band energies (80 atoms, 4 k-points, bands at 3 k-points): 82 s on 32 vCPUs (Intel Xeon).", "HSE06 single point (160 atoms, 2 k-points, cell with vacuum): 8.1 min on 16 vCPUs (Intel Xeon).", "Together these used 26 vCPU-hours.", "These runs were for 3 cuts of its faces together."]}}